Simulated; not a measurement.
{"formula": "Fe2ZnAl", "space_group": "P4/mmm", "property": "relaxed structure and formation energy", "method": {"name": "r²SCAN", "program": "dft", "known_error": "On magnetic metals in our tests, it missed measured formation enthalpies by 0.08 eV per atom and volumes by 2% on average. Its competing phases and elements may have used any of our builds. Put on one zero, their energies agreed within 0.13 meV per atom in nine of ten, but about one magnetic run in fifty ended in another state."}, "notes": ["A learned potential took the relaxation's first steps, and DFT finished it. No distortion of lower symmetry was looked for, except any that an order of spins or orbitals brings, so the crystal may be unstable against one.", "The hull is built from a list of measured and predicted phases of these elements, in the same method. Most of those were relaxed by a learned potential and then loosely by DFT, which in a few left the potential's cell as it was.", "In our tests the cohesive energies of 22 transition metals missed by 0.4 eV per atom on average, and a compound carries its elements' errors in proportion.", "The states at the Fermi level are averaged over about 0.1 eV.", "The formation energy is relative to ferromagnetic bcc Fe, hcp Zn and fcc Al.", "Our list of phases has no other structure of this formula, so none was compared.", "r²SCAN puts the magnetic metals Cr, Fe and Co too low in energy beside many of their compounds, so one that has been made can seem unstable, most of all where that element is among its competing phases. In our tests, the formation energies of CoSb, Co₂P, Zr₂Co, HfCo₂, FeGe, FeSi and Cr₃Si lay about 0.1 to 0.2 eV per atom above measured ones, but those of Pt's alloys with Cr or Fe (CrPt₃, FePt, FePt₃ and Fe₃Pt) lay about as far below.", "r²SCAN can give a metal moments that are too large, or that the real one lacks, and can choose the wrong order."], "caution": "Some of these results are doubtful; see the notes after them.", "values": {"formation_energy_eV_per_atom": -0.135, "energy_above_hull_meV_per_atom": 35, "cohesive_energy_eV_per_atom": 3.73, "band_gap_eV": 0.0, "states_at_fermi_level_per_eV_per_atom": 0.47, "unenhanced_sommerfeld_coefficient_mJ_per_K2_per_mol_of_atoms": 1.11, "density_g_per_cm3": 6.66, "volume_Å3_per_atom": 12.72, "magnetic_order": "antiferromagnetic", "kind_of_order_is_decided_in_this_method": true, "net_moment_μB_per_formula_unit": 0.0, "dimensions_of_bonding": 3, "is_polar": false, "nearest_neighbours_Å": {"Fe–Fe": 2.58, "Zn–Al": 2.58}, "neighbours": {"Fe": "4 Fe at 2.58 Å, 4 Zn at 2.64 Å and 4 Al at 2.64 Å [cuboctahedron]", "Zn": "4 Al at 2.58 Å and 8 Fe at 2.64 Å [cuboctahedron]", "Al": "4 Zn at 2.58 Å and 8 Fe at 2.64 Å [cuboctahedron]"}, "shortest_distances_of_other_pairs_Å": {"Zn–Zn": 3.64, "Al–Al": 3.64}, "lowest_mixture_of_other_formulas": [{"formula": "Fe2Al", "space_group": "P-3m1", "share_of_atoms": 0.75, "formation_energy_eV_per_atom": -0.227, "structure_is_from": "Alexandria"}, {"formula": "Zn", "share_of_atoms": 0.25}], "energy_above_that_mixture_meV_per_atom": 35}, "structure": {"cell": {"a": 3.643, "c": 3.832}, "sites": [["Fe", "2e", 0, 0.5, 0.5], ["Zn", "1a", 0, 0, 0], ["Al", "1c", 0.5, 0.5, 0]], "relaxed_in": "r²SCAN", "before_relaxation": {"source": "a calculated one from the Alexandria database", "space_group": "P4/mmm", "cell": {"a": 3.665, "c": 3.772}, "sites": [["Fe", "2e", 0, 0.5, 0.5], ["Zn", "1a", 0, 0, 0], ["Al", "1c", 0.5, 0.5, 0]]}}, "notes_on_the_results": {"notes": ["In a separate calculation of its elastic constants at 0 K, a strain lowered the structure's energy, so it came out mechanically unstable. These values are for it undistorted."]}, "run_times": {"relaxation_and_ground_state": ["The learned potential PET-OMat, first guess at the structure, which DFT may not use (4 atoms): 5 s on 4 vCPUs (AMD EPYC).", "r²SCAN single point, 17 runs: from 7 s (4 atoms, 192 k-points, spin-polarised) to 30 s (8 atoms, 968 k-points, spin-polarised) on 4 vCPUs (Intel Xeon), summing to 3.8 min.", "r²SCAN single point (8 atoms, 840 k-points, spin-polarised): 17 s on 16 vCPUs (Intel Xeon).", "r²SCAN relaxation (4 atoms, 686 k-points, spin-polarised, 7 steps): 24 s on 4 vCPUs (Intel Xeon).", "r²SCAN relaxation, 4 runs (spin-polarised): from 9 s (8 atoms, 350 k-points, 7 steps) to 18 s (8 atoms, 400 k-points, 4 steps) on 16 vCPUs, summing to 58 s.", "r²SCAN single point with band energies (8 atoms, 968 k-points, bands at 205 k-points, spin-polarised): 8 s on 16 vCPUs (Intel Xeon).", "Together these used 39 vCPU-minutes."]}}